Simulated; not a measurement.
{"formula": "CaV(CO3)2", "space_group": "R-3", "property": "effective masses", "method": {"name": "r²SCAN+U without spin–orbit coupling or phonons, as the bare bands' conductivity masses, averaged over each edge's carriers at 300 K", "program": "The DFT code and BoltzTraP2 26.3.1"}, "notes": ["A carrier's mass is the harmonic mean over directions.", "The distance to the next band is the least at one k-point, among the states within 0.1 eV of the edge.", "A density-of-states mass is that of one band with both spins which would hold as many carriers.", "The moments are held in their order, which a real crystal may have lost at 300 K. Another order, even of nearly the same energy, can halve or double a heavy mass.", "Values are capped at 50 mₑ. A heavier mass is only rough, and the interpolation's noise can make it far too light.", "These masses can depend strongly on the U, and with the same U two codes differed by a quarter in one of our tests. Real carriers in such a crystal may hop as small polarons, which are left out.", "Coordinates of k are in the reciprocal axes of the conventional cell.", "The remaining notes are on the crystal's structure and ground state.", "In our tests on oxides, the gap in r²SCAN with a U missed measured ones by 0.5 eV on average, and was about as often too wide as too narrow.", "r²SCAN+U can choose the wrong magnetic order, or give one to a crystal that really has none."], "caution": "Some of these results are doubtful; see the notes after them.", "structure": {"cell": {"a": 4.872, "c": 16.019}, "sites": [["Ca", "3a", 0, 0, 0], ["V", "3b", 0, 0, 0.5], ["C", "6c", 0, 0, 0.2438], ["O", "18f", 0.0224, 0.2744, 0.2447]], "relaxed_in": "r²SCAN+U (U = 1 eV on V)", "starting_structure": "a calculated one from the Open Quantum Materials Database"}, "values": {"electron_mass_mₑ": 2.5, "electron_masses_by_direction_mₑ": {"in the ab plane": 2.2, "along c": 3.3}, "electron_density_of_states_mass_mₑ": 5.4, "effective_density_of_conduction_states_at_300_K_per_cm3": 3.2e+20, "conduction_bottom_at": "near k = (0.02, 0.39, 0.67)", "distance_to_the_next_conduction_band_of_its_spin_eV": 0.7, "distance_to_the_conduction_bottom_of_the_other_spin_eV": 0.2, "hole_mass_mₑ": 18, "hole_masses_by_direction_mₑ": {"in the ab plane": 13, "along c": "over 50"}, "hole_density_of_states_mass_mₑ": 15, "effective_density_of_valence_states_at_300_K_per_cm3": 1.5e+21, "valence_top_at": "zone-boundary point k = (0.5, 0, 0.5)", "distance_to_the_next_valence_band_of_its_spin_eV": 0.03, "distance_to_the_valence_top_of_the_other_spin_eV": 2.93}, "ground_state": {"method": "r²SCAN+U", "program": "dft", "energy_above_hull_meV_per_atom": 15, "magnetic_order": "ferromagnetic", "kind_of_order_is_decided_in_this_method": false}, "notes_on_the_results": {"notes": ["Holes, whose edge lies at the zone-boundary point k = (0.5, 0, 0.5): 12.8 mₑ in the ab plane and 83 along c, with a harmonic mean of 17.8. Their density-of-states mass, that of one band with both spins which would hold as many carriers as all their valleys do, is 15.0 mₑ. At the edge's own wavevector, the next band of its spin lies 0.14 eV lower. Among the states within 0.1 eV of the edge, that vertical distance falls to about 0.03 eV. The other spin's edge lies about 2.93 eV lower.", "The remaining notes are on the crystal's structure and ground state.", "The magnetic order is undecided, since the lowest states are too close to rank with confidence.", "The gap depends on the order: in r²SCAN+U and on the same k-points, another state, with opposed spins and no net moment, has a gap that is 0.08 eV wider."], "on_the_method": {"known_error": "We have no test on magnets or on bands as narrow as its holes', whose masses depend strongly on the functional and the U, and whose real carriers often hop as small polarons."}}, "run_times": {"this_property": ["r²SCAN+U single point with band energies, 6 runs (10 atoms, 8×8×8 k-mesh, spin-polarised): from 8 s (bands at 1 k-point) to 16 s (bands at 320 k-points) on 16 vCPUs (AMD EPYC), summing to 69 s.", "BoltzTraP2, band interpolation and Boltzmann transport (10 atoms, 7 bands, 453 irreducible k-points): 13 s on 4 vCPUs (AMD EPYC).", "Together these used 19 vCPU-minutes."]}}